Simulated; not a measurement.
{"formula": "ErNiSb", "space_group": "F-43m", "property": "Mössbauer parameters", "of": {"nucleus": "121Sb"}, "method": {"name": "r²SCAN", "program": "our DFT code", "known_error": "In our tests its isomer shifts missed 16 measured ones by 0.5 mm/s on average, and its quadrupole couplings missed 83 measured ones of various elements, three of them Sb's, by 10% in the median."}, "notes": ["The parameters are for atoms at rest. Velocities are for the γ ray of 37.13 keV.", "The isomer shift is against InSb, from the density at the nucleus by a straight line that is fitted to the measured shifts of 16 sites. In our tests that line put InSb itself at +0.47 mm/s, and not at zero. How well it ranks similar crystals hasn't been tested. Any hyperfine field from the 4f moments of Er is left out.", "The values leave out spin–orbit coupling.", "The remaining notes are on the crystal's structure and ground state.", "Er is calculated as trivalent, with its 4f electrons held in the core, so their moment and levels are left out. Its PAW file is pslibrary's, regenerated with an added f projector that was set by agreement with VASP.", "The ground state's values with spin–orbit coupling are our DFT code's without it, plus the changes that VASP finds in r²SCAN, since our DFT code can't add it with our PAW files that hold 4f electrons in the core."], "caution": "The crystal's structure or ground state is in some doubt; see the notes after the results.", "structure": {"cell": {"a": 6.268}, "sites": [["Er", "4a", 0, 0, 0], ["Ni", "4c", 0.25, 0.25, 0.25], ["Sb", "4b", 0.5, 0.5, 0.5]], "relaxed_in": "r²SCAN", "starting_structure": "a measured one from the Crystallography Open Database"}, "values": {"sites": {"Sb": {"isomer_shift_mm_per_s": 2.29, "quadrupole_coupling_mm_per_s": 0}}}, "ground_state": {"method": "r²SCAN", "program": "our DFT code", "energy_above_hull_meV_per_atom": 0, "magnetic_order_without_4f_moments": "none"}, "notes_on_the_results": {"notes": ["By Löwdin's projections, Sb's valence shell holds 1.48 s and 3.81 p electrons. These counts move charge from anions to cations, so they compare only between sites with like neighbours, and to about 0.03 electron. In a few test crystals an s electron was worth about −19 mm/s of shift, and a p electron +1.", "The remaining notes are on the crystal's structure and ground state.", "Without spin–orbit coupling, a narrow gap in r²SCAN of a compound of Sb, Te, Hg or Tl can be too wide as well as too narrow."]}, "run_times": {"this_property": ["Our DFT code, r²SCAN single point with electric field gradients (3 atoms, 9×9×9 k-mesh): 5 s on 4 vCPUs (AMD EPYC).", "Our DFT code, r²SCAN single point (3 atoms, 9×9×9 k-mesh): 5 s on 4 vCPUs (AMD EPYC).", "Together these used 40 vCPU-seconds."]}}